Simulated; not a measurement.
{"formula": "CoIr3", "space_group": "R-3m", "property": "electric field gradients and quadrupole couplings", "method": {"name": "r²SCAN", "program": "dft", "known_error": "These runs use the DFT code's usual PAW data, as the ground state did."}, "notes": ["The gradients are for atoms at rest. Vzz is the tensor's principal value of largest size. A coupling is the size of eQVzz/h, for the isotope's tabulated quadrupole moment Q (Stone, IAEA, INDC(NDS)-0833, 2021). A site's number counts its element's sites in the structure's order.", "Spin–orbit coupling is left out, which can move the gradients at and beside Ir. In our tests it moved some heavy elements' by next to nothing, and Bi's in Bi₂Se₃ by over half.", "The gradients are those of the magnetic state, whose order, uneven filling of the orbitals or slight distortion can give a site a gradient or an asymmetry that the structure's symmetry forbids. Where it makes a site's atoms differ, the largest is given. An NQR line leaves out the hyperfine field of that order, which would split it.", "The remaining notes are on the crystal's structure and ground state.", "r²SCAN puts the magnetic metals Cr, Fe and Co too low in energy beside many of their compounds, so one that has been made can seem unstable, most of all where that element is among its competing phases.", "r²SCAN can give a metal moments that are too large, or that the real one lacks, and can choose the wrong order."], "caution": "Some of these results are doubtful; see the notes after them.", "values": {"sites": {"Co": {"Vzz_1e21_V_per_m2": -1.74, "asymmetry": 0.0, "isotope": "59Co", "quadrupole_coupling_size_MHz": 17.7, "highest_NQR_line_MHz": 3.8}, "Ir1": {"Vzz_1e21_V_per_m2": 3.88, "asymmetry": 0.0, "Vzz_axis": "along c", "isotope": "191Ir", "quadrupole_coupling_size_MHz": 76.6, "highest_NQR_line_MHz": 38.3}, "Ir2": {"Vzz_1e21_V_per_m2": 1.45, "asymmetry": 0.0, "Vzz_axis": "along c", "isotope": "191Ir", "quadrupole_coupling_size_MHz": 28.6, "highest_NQR_line_MHz": 14.3}}}, "structure": {"cell": {"a": 2.689, "c": 25.881}, "sites": [["Co", "3a", 0, 0, 0], ["Ir", "3b", 0, 0, 0.5], ["Ir", "6c", 0, 0, 0.2534]], "relaxed_in": "r²SCAN", "starting_structure": "a calculated one from the Alexandria database"}, "ground_state": {"method": "r²SCAN", "program": "dft", "energy_above_hull_meV_per_atom": 31, "magnetic_order": "ferromagnetic", "kind_of_order_is_decided_in_this_method": false}, "notes_on_the_results": {"notes": ["At Ir2, a coarser mesh of k-points changes the gradient by 18%.", "By Löwdin's projections in the DFT code, Ir1's d orbitals hold 7.87 electrons, and dxy + dx²−y² − (dxz + dyz)/2 − dz² is −0.02, with z along the axis of Vzz; Ir2's d orbitals hold 7.91 electrons, and dxy + dx²−y² − (dxz + dyz)/2 − dz² is −0.10, with z along the axis of Vzz. These counts move charge from anions to cations, so they compare only between sites with like neighbours, and to about 0.03 electron. A positive imbalance makes Vzz more positive, but uneven p orbitals, which aren't counted, often outweigh it.", "The gradient at Ir1 and Ir2 is less sure than the known error says.", "At Co, a coarser mesh of k-points may change the gradient by up to a quarter, or by 0.04 × 10²¹ V/m² where it is small.", "The remaining notes are on the crystal's structure and ground state.", "Another structure of this formula, one built by analogy with a form of NiIr₃, in space group I4/mmm, lies 29 meV per atom below the crystal.", "The magnetic order is undecided, since the lowest states are too close to rank with confidence."]}, "run_times": {"this_property": ["r²SCAN single point with electric field gradients (4 atoms, 21,296 k-points, spin-polarised): 2.6 min on 16 vCPUs (Intel Xeon).", "r²SCAN single point with electric field gradients on a coarser k-mesh as a check (4 atoms, 8,192 k-points, spin-polarised): 8.3 min on 4 vCPUs (Intel Xeon).", "r²SCAN single point (4 atoms, 5,400 k-points, spin-polarised): 37 s on 16 vCPUs (Intel Xeon).", "Together these used 85 vCPU-minutes."]}}